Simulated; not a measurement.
{"formula": "Ag4AlF7", "space_group": "C2/m", "property": "electronic permittivity and Born charges", "method": {"name": "HSE06 perturbation theory, with the ions held, on the structure from r²SCAN", "program": "dft", "known_error": "In our tests of HSE06 on 19 crystals without moments, the electronic permittivity was typically 2% from the measured one, and at worst 35% too low."}, "notes": ["The indices and the reflectance, at normal incidence, hold well below the gap and above the vibrations, and the polarisability is by Clausius and Mossotti's relation. A single permittivity is a mean over directions, and the single index and the reflectance follow from the mean electronic permittivity. The principal indices are listed lowest first, and the birefringence is their spread.", "Tensors have x along a and y in the plane of a and b, and a Born tensor is that of the atom at its site's listed position, with a row for each direction of the field. An element's sites are numbered in the structure's order.", "The structure's stability wasn't tested in HSE06.", "The remaining notes are on the crystal's structure and ground state.", "r²SCAN puts Cu's and Ag's filled d levels too high, so such a compound's gap is typically 1 to 2 eV too narrow, and can close."], "caution": "Some of these results are doubtful; see the notes after them.", "values": {"electronic_permittivity": 2.71, "refractive_index": 1.65, "principal_refractive_indices": [1.628, 1.631, 1.676], "birefringence": 0.048, "reflectance_below_the_gap": 0.06, "electronic_polarisability_Å3_per_formula_unit": 14.5, "electronic_permittivity_tensor": [[2.79, 0, -0.04], [0, 2.65, 0], [-0.04, 0, 2.68]], "born_charges_e": [{"site": "Ag1", "mean": 1.35, "tensor": [[1.34, 0, -0.09], [0, 1.55, 0], [-0.11, 0, 1.15]]}, {"site": "Ag2", "mean": 1.35, "tensor": [[1.22, 0, 0.04], [0, 1.53, 0], [0.05, 0, 1.32]]}, {"site": "Al", "mean": 3.03, "tensor": [[2.92, 0, 0.06], [0, 2.99, 0], [0, 0, 3.18]]}, {"site": "F1", "mean": -1.21, "tensor": [[-0.87, 0, -0.06], [0, -1.72, 0], [-0.04, 0, -1.02]]}, {"site": "F2", "mean": -1.16, "tensor": [[-1.06, 0, 0.22], [0, -1.21, 0], [0.29, 0, -1.2]]}, {"site": "F3", "mean": -1.18, "tensor": [[-1.13, 0, -0.05], [0, -1.29, 0], [-0.12, 0, -1.12]]}, {"site": "F4", "mean": -1.28, "tensor": [[-1.4, 0, -0.12], [0, -1.22, 0], [-0.1, 0, -1.22]]}]}, "structure": {"cell": {"a": 16.901, "b": 3.755, "c": 5.454, "beta": 104.97}, "sites": [["Ag", "4i", 0.3061, 0, 0.817], ["Ag", "4i", 0.4108, 0, 0.4538], ["Al", "2a", 0, 0, 0], ["F", "2b", 0, 0.5, 0], ["F", "4i", 0.0581, 0, 0.7716], ["F", "4i", 0.0933, 0, 0.2485], ["F", "4i", 0.274, 0, 0.2447]], "relaxed_in": "r²SCAN", "starting_structure": "a calculated one from the Alexandria database"}, "ground_state": {"method": "r²SCAN", "program": "dft", "energy_above_hull_meV_per_atom": 47, "magnetic_order": "none"}, "notes_on_the_results": {"notes": ["Where the gap without exact exchange is narrow or closed, as it is here, HSE06's electronic permittivity can be far off."]}, "run_times": {"this_property": ["HSE06 single point (12 atoms, 48 k-points): 18 s on 16 vCPUs (Intel Xeon).", "HSE06 DFPT permittivity and Born charges with their ground state (12 atoms, 48 k-points, further k-points of its own for the field's response): 85 s on 16 vCPUs (Intel Xeon).", "Together these used 27 vCPU-minutes."]}}